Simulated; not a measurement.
{"formula": "AuVS2", "space_group": "P6_3/mmc", "property": "electric field gradients and quadrupole couplings", "method": {"name": "r²SCAN", "program": "dft", "known_error": "These runs use the DFT code's usual PAW data, as the ground state did."}, "notes": ["The gradients are for atoms at rest. Vzz is the tensor's principal value of largest size. A coupling is the size of eQVzz/h, for the isotope's tabulated quadrupole moment Q (Stone, IAEA, INDC(NDS)-0833, 2021).", "Spin–orbit coupling is left out, which can move the gradients at and beside Au. In our tests it moved some heavy elements' by next to nothing, and Bi's in Bi₂Se₃ by over half.", "The gradients are those of the magnetic state, whose order, uneven filling of the orbitals or slight distortion can give a site a gradient or an asymmetry that the structure's symmetry forbids. Where it makes a site's atoms differ, the largest is given. An NQR line leaves out the hyperfine field of that order, which would split it.", "The remaining notes are on the crystal's structure and ground state.", "The ground state leaves out spin–orbit coupling, which may narrow its gap.", "r²SCAN can choose the wrong magnetic order, or give one to a crystal that really has none."], "caution": "The crystal's structure or ground state is in some doubt; see the notes after the results.", "values": {"sites": {"Au": {"Vzz_1e21_V_per_m2": -39.1, "asymmetry": 0.01, "Vzz_axis": "along c (towards a neighbouring S)", "isotope": "197Au", "quadrupole_coupling_size_MHz": 518, "highest_NQR_line_MHz": 259}, "V": {"Vzz_1e21_V_per_m2": -4.1, "asymmetry": 0.5, "isotope": "51V", "quadrupole_coupling_size_MHz": 5.16, "highest_NQR_line_MHz": 1.08}, "S": {"Vzz_1e21_V_per_m2": 5.07, "asymmetry": 0.07, "isotope": "33S", "quadrupole_coupling_size_MHz": 8.52, "highest_NQR_line_MHz": 4.26}}}, "structure": {"cell": {"a": 3.252, "c": 14.995}, "sites": [["Au", "2a", 0, 0, 0], ["V", "2c", "1/3", "2/3", 0.25], ["S", "4e", 0, 0, 0.1552]], "relaxed_in": "r²SCAN", "starting_structure": "a calculated one from the Alexandria database"}, "ground_state": {"method": "r²SCAN", "program": "dft", "energy_above_hull_meV_per_atom": 0, "magnetic_order": "antiferromagnetic"}, "notes_on_the_results": {"notes": ["Among the atoms of Au, Vzz lies along 2 different directions.", "By Löwdin's projections in the DFT code, Au's d orbitals hold 9.67 electrons, and dxy + dx²−y² − (dxz + dyz)/2 − dz² is +0.23, with z along the axis of Vzz. These counts move charge from anions to cations, so they compare only between sites with like neighbours, and to about 0.03 electron. A positive imbalance makes Vzz more positive, but uneven p orbitals, which aren't counted, often outweigh it.", "The gradient at Au is less sure than the known error says. Those of linear gold(I) were 11 to 38% too small, and those of square-planar gold(III) up to 1.9 mm/s off, most of all where the measured one is near zero.", "The remaining notes are on the crystal's structure and ground state.", "In its magnetic order, a distortion strains the crystal by up to 0.4% and shifts atoms by up to 0.02 Å, which is averaged out in the structure that is given.", "Calculated moments can open a gap as narrow as this crystal's in one that is really a metal, as r²SCAN's do in TaSe₂, though a real gap may also be wider.", "A further run with spin–orbit coupling ended with markedly other moments than the ground state's, which may or may not be the coupling's doing."]}, "run_times": {"this_property": ["r²SCAN single point with electric field gradients (16 atoms, 216 k-points, spin-polarised): 51 s on 4 vCPUs (Intel Xeon).", "r²SCAN single point (16 atoms, 216 k-points, spin-polarised): 53 s on 16 vCPUs (AMD EPYC).", "Together these used 18 vCPU-minutes."]}}